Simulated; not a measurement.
{"formula": "V3SI3Br4", "space_group": "Cm", "property": "effective masses", "method": {"name": "r²SCAN+U+rVV10 without spin–orbit coupling or phonons, as the bare bands' conductivity masses, averaged over each edge's carriers at 300 K", "program": "The DFT code and BoltzTraP2 26.3.1"}, "notes": ["The layers lie in the ab plane.", "A carrier's mass is the harmonic mean over directions.", "The distance to the next band is the least at one k-point, among the states within 0.1 eV of the edge.", "A density-of-states mass is that of one band with both spins which would hold as many carriers.", "Spin–orbit coupling on its heavy atoms can change the masses markedly.", "The moments are held in their order, which a real crystal may have lost at 300 K. Another order, even of nearly the same energy, can halve or double a heavy mass.", "These masses can depend strongly on the U, and with the same U two codes differed by a quarter in one of our tests. Real carriers in such a crystal may hop as small polarons, which are left out.", "Coordinates of k are in the reciprocal axes of the conventional cell.", "The remaining notes are on the crystal's structure and ground state.", "In our tests on five chlorides and bromides, the gap in r²SCAN with a U was up to 1.5 eV too narrow.", "With spin–orbit coupling a gap in r²SCAN+U+rVV10 is usually too narrow, so it needn't be nearer the real one than the gap without.", "r²SCAN+U+rVV10 can choose the wrong magnetic order, or give one to a crystal that really has none.", "With a U, an order of the d orbitals can distort a crystal far more than it really does."], "caution": "Some of these results are doubtful; see the notes after them.", "structure": {"cell": {"a": 13.125, "b": 7.498, "c": 6.348, "beta": 90.29}, "sites": [["V", "2a", 0, 0, 0], ["V", "4b", 0.2369, 0.2327, 0.9972], ["S", "2a", 0.1591, 0, 0.8037], ["I", "2a", 0.6593, 0, 0.7434], ["I", "4b", 0.409, 0.2496, 0.7478], ["Br", "2a", 0.3221, 0, 0.235], ["Br", "2a", 0.8245, 0, 0.2213], ["Br", "4b", 0.0784, 0.2415, 0.2316]], "relaxed_in": "r²SCAN+U+rVV10 (U = 1 eV on V)", "starting_structure": "a calculated one, made by putting other elements into a structure from the Materials Project or the Crystallography Open Database and relaxing it with the learned potential PET-OMat"}, "values": {"electron_mass_mₑ": 7.1, "electron_masses_by_direction_mₑ": {"along b": 5.4, "at 15° from the normal to the bc plane": 5.6, "at 15° from c": 16}, "electron_mass_within_layers_mₑ": 5.6, "electron_density_of_states_mass_mₑ": 5.2, "effective_density_of_conduction_states_at_300_K_per_cm3": 3e+20, "conduction_bottom_at": "zone-boundary point k = (0, 0, 0.5)", "distance_to_the_next_conduction_band_of_its_spin_eV": 0.07, "distance_to_the_conduction_bottom_of_the_other_spin_eV": 1.32, "hole_mass_mₑ": 2.3, "hole_masses_by_direction_mₑ": {"along b": 1.4, "at 2° from a": 2.1, "at 2° from the normal to the ab plane": 14}, "hole_mass_within_layers_mₑ": 1.6, "hole_density_of_states_mass_mₑ": 2.4, "effective_density_of_valence_states_at_300_K_per_cm3": 9.6e+19, "valence_top_at": "Γ", "distance_to_the_next_valence_band_of_its_spin_eV": 0.0, "distance_to_the_valence_top_of_the_other_spin_eV": 0.12}, "ground_state": {"method": "r²SCAN+U+rVV10", "program": "dft", "energy_above_hull_meV_per_atom": 55, "magnetic_order": "ferromagnetic"}, "notes_on_the_results": {"notes": ["The gap of these bands, 0.67 eV, is well under HSE06's, 1.41, but HSE06 can overstate the gaps of such compounds, so either may be the nearer.", "The remaining notes are on the crystal's structure and ground state.", "The crystal's relaxation began in space group P3m1 with 11 atoms in the primitive cell, and didn't keep that symmetry."], "on_the_method": {"known_error": "We have no test on magnets or on bands as narrow as its electrons', whose masses depend strongly on the functional and the U, and whose real carriers often hop as small polarons."}}, "run_times": {"this_property": ["r²SCAN+U+rVV10 single point with band energies, 6 runs (11 atoms, 120 k-points, spin-polarised): from 44 s (bands at 170 k-points) to 2.2 min (bands at 293 k-points) on 16 vCPUs (Intel Xeon), summing to 7.4 min.", "BoltzTraP2, band interpolation and Boltzmann transport (11 atoms, 8 bands, 738 irreducible k-points): 41 s on 4 vCPUs (AMD EPYC).", "Together these used 2.0 vCPU-hours."]}}